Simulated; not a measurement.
{"property": "core-level binding energies and their shifts (XPS)", "surface": "AlN(10-10), with one F on each top Al and one H on each top N", "species": "BCl3 (boron trichloride), after a reaction on the surface. It is split into BCl2F (with F from the slab, with no bond to the surface) and Cl (bonded to the surface's Al). Within the adsorbate 1 B–Cl bond opened. Within the slab 1 Al–F bond opened.", "structure_from": "r²SCAN+rVV10 in our DFT code relaxed it, after a search with a learned potential. That search was for the whole adsorbate and met this product on the way, so other products may lie lower, and the barrier to it wasn't calculated. In that functional it lies at -0.80 eV from the clean slab and the free adsorbate.", "series": ["Core levels of the products of the adsorption of BCl3 on AlN(10-10), changing how the surface is ended"], "slab": "The slab was cut from the bulk crystal, with 4 bilayers and the same ending on its back. That and the lowest 2 bilayers are held. The best arrangements from annealing with the learned potential PET-MAD-S were at most 0.01 eV lower in DFT. Here its cell has 48 Al, 48 N, 12 F, 12 H, B and 3 Cl in all, on 0.93 nm², which makes 1.08 of the added species per nm².", "definition": "A binding energy is the energy that takes one electron out of that atom's core shell, with the other electrons relaxed and the nuclei held, as in the main line of an X-ray photoelectron spectrum (XPS). It counts from the clean face's vacuum level, with the substrate's own lines held where they are on the clean face, as spectra are aligned in practice. A measured spectrum counts from the sample's Fermi level, and so lies several eV lower, so it's the distances between the lines here, the substrate's included, that compare with one. A shift is this line less the other, so that a positive one is a higher binding energy. Its initial-state part is the change in the depth of the shell's Kohn–Sham level without a hole, and its final-state part is the rest, which is negative where the hole is better screened. Satellites, multiplets and vibrations are left out.", "method": "Plane-wave PAW DFT in VASP 6.6.1, in r²SCAN, HSE06 and PBEsol, all on that one structure, with a cutoff of 450 eV, real-space projectors, Gaussian smearing of 0.05 eV, the Γ point, and the Coulomb kernel cut off across the vacuum. The PAW files are Al_GW, N_GW, F, H, B and Cl_GW. Each energy is the difference of two self-consistent total energies, with and without the hole (ΔSCF). The hole is spherical and has no spin, and the rest of the core is frozen. The runs have no spin. The electron leaves the slab. Our own classical correction turns the thin slab, with a hole in every cell, into a thick solid with one hole. It treats the hole as a charge in a layered dielectric (after Komsa and Pasquarello, Phys. Rev. Lett. 110, 095505, 2013), whose permittivity is the slab's own answer to a field in r²SCAN. With a hole the bands' fillings are held, with few or no empty bands, so VASP's warnings of too few bands and of their order are expected. The energy is minimised until a step gains under 3 meV, or for at most 16 steps (twice, if those still gain over 30), in PBEsol from the ground state's orbitals, and then in each other functional from the last one's. That aims at the state which grows out of the ground state, though where the hole pulls an empty level down, electrons can drift into it. Charges are Bader's, from critic2, and count the hole's own. They're only a rough guide to a shift, since a hole makes its atom's basin swell, and the border between two atoms of one element moves easily. So a species' gain of Bader electrons overstates what the hole draws from the slab, most of all where its atom is bonded to the surface. A bond here is a distance within about 0.4 Å of the sum of two covalent radii.", "scale": "The calculation gives only differences, so each functional is made to match one measured line of each element, which no shift depends on: B 1s at 199.98 eV in BCl3 gas (as given by Beach, 1985); Cl 2p3/2 at 207.39 eV in HCl gas (as given by Beach, 1985); Al 2p3/2 at 72.7 eV from the Fermi level in aluminium (as given by Preobrajenski et al., 2021), with HSE06 made to match r²SCAN on AlCl3 gas instead; F 1s at 694.31 eV in HF gas (as given by Beach, 1985); N 1s at 405.52 eV in NH3 gas (as given by Jana and Herbert, 2023). ", "known_errors": "Our lab check was on OH, water and small molecules on oxides, half of them on TiO₂. r²SCAN missed 14 measured shifts between two lines of one element in one sample by 0.30 eV on average, or 11% of their mean size (HSE06 by 0.31 eV and PBEsol by 0.29 eV), and by 1.1 at most, and had the right sign in 14 of the 14 of 0.2 eV or more. It missed 4 distances between lines of unlike elements by 0.34 eV on average, or 0.16% (HSE06 by 0.26 eV and PBEsol by 0.53 eV), and by 0.5 at most. That met our own marks. It had no case like this one, with such a species on this sort of substrate, so these values' errors may be larger. The scale of Al is set in a metallic crystal, and carries over to other materials less well. On such scales r²SCAN's binding energies of gases were off from measurements by -0.1 to +0.1 eV for Sn, -1.2 to -0.3 eV for Ti, -1.1 to -0.3 eV for Cr, +0.3 to +0.4 eV for Fe and +0.2 to +0.9 eV for Co (at most 0.3%), and no other element was tested. A distance between such a line and another element's has that error too, and shifts between like compounds should be surer. On the molecules by which we chose the PAW files, r²SCAN's shifts differed on average from those of all-electron PySCF, whose whole core relaxes, by 0.10 eV for B (3%; 5 molecules; 0.12 eV in the final-state part alone), 0.09 eV for Cl (3%; 7 molecules; 0.03 eV in the final-state part alone), 0.15 eV for Al (6%; 6 molecules; 0.09 eV in the final-state part alone), 0.03 eV for F (3%; 8 molecules; 0.01 eV in the final-state part alone) and 0.04 eV for N (1%; 8 molecules; 0.02 eV in the final-state part alone). In tests on a few insulators and semiconductors, a line moved by 0.03 eV on average and 0.16 at most with the holes twice as far apart, at the same coverage (21 holes, in PBEsol); by 0.03 eV on average and 0.10 at most with a thicker slab (9 holes, in PBEsol); by 0.01 eV on average and 0.08 at most with a finer k-mesh (15 holes, in PBEsol); by 0.03 eV on average and 0.13 at most with a cutoff of 600 eV and exact projectors (9 holes, in r²SCAN). Between our thin slabs of one compound, the distance of the substrate's own lines from each other varies by up to about 0.4 eV (0.7 in SrTiO₃). No shift of a surface species from a free molecule was checked against measurements, and such a one also has the error of the face's vacuum level. The lines are for this coverage, and include the field of the species in the other cells. In three PBEsol tests outside metals, a quarter of the coverage moved a line by 0.14 to 0.37 eV, or 14 to 27% of the species' change to the vacuum level. A line also depends on its structure: bonds 0.02 Å shorter moved one molecule's Hf 4f by 0.22 eV.", "substrate": {"about": "Its own lines are of a hole on one atom near the clean slab's middle, which is only 6 Å under its outermost atoms, moved by their initial-state shifts to the mean of that element's atoms there.", "binding_energy_eV": {"Al 2p3/2": {"r²SCAN": 80.05, "HSE06": 80.03, "PBEsol": 79.81}, "N 1s": {"r²SCAN": 403.44, "HSE06": 403.57, "PBEsol": 403.5}}, "electronic_permittivity_in_the_slab's_middle_in_r²SCAN": 4.1, "change_of_the_vacuum_level_from_the_clean_face's_in_r²SCAN_eV": -0.16}, "lines": [{"line": "B 1s", "atom": "B1", "which_is": "B in BCl2, bonded to 2 Cl, and to F of the surface", "atoms_like_it_with_itself": 1, "bond_lengths_ang": {"Cl": [1.73, 1.75], "surface F": [1.33]}, "height_over_the_clean_face's_outermost_heavy_atom_ang": 1.9, "binding_energy_eV": {"r²SCAN": 200.27, "HSE06": 200.28, "PBEsol": 200.13}, "shifts": [{"from": "free BCl3's B bonded to 3 Cl", "eV": {"r²SCAN": 0.29, "HSE06": 0.3, "PBEsol": 0.15}, "initial-state_part_in_r²SCAN_eV": 0.66, "final-state_part_in_r²SCAN_eV": -0.37}], "in_r²SCAN": {"bader_charge_without_and_with_the_hole_e": [2.21, 1.23], "species'_gain_of_bader_electrons_with_the_hole": 0.34, "correction_for_the_hole's_images_already_included_eV": 4.2}}, {"line": "Cl 2p3/2", "atom": "Cl2", "which_is": "Cl, bonded to Al of the surface", "atoms_like_it_with_itself": 1, "bond_lengths_ang": {"surface Al": [2.12]}, "hydrogen_bonds": ["accepted from N, 2.56 Å from the H"], "height_over_the_clean_face's_outermost_heavy_atom_ang": 0.5, "binding_energy_eV": {"r²SCAN": 205.12, "HSE06": 205.12, "PBEsol": 205.07}, "shifts": [{"from": "free BCl3's Cl bonded to B", "eV": {"r²SCAN": -1.76, "HSE06": -1.77, "PBEsol": -1.8}, "initial-state_part_in_r²SCAN_eV": -0.39, "final-state_part_in_r²SCAN_eV": -1.37}], "in_r²SCAN": {"bader_charge_without_and_with_the_hole_e": [-0.79, 0.02], "species'_gain_of_bader_electrons_with_the_hole": 0.16, "correction_for_the_hole's_images_already_included_eV": 3.75}}, {"line": "Cl 2p3/2", "atom": "Cl3", "which_is": "Cl in BCl2, bonded to B", "atoms_like_it_with_itself": 2, "bond_lengths_ang": {"B": [1.73]}, "height_over_the_clean_face's_outermost_heavy_atom_ang": 3.0, "binding_energy_eV": {"r²SCAN": 206.42, "HSE06": 206.45, "PBEsol": 206.34}, "shifts": [{"from": "free BCl3's Cl bonded to B", "eV": {"r²SCAN": -0.46, "HSE06": -0.44, "PBEsol": -0.53}, "initial-state_part_in_r²SCAN_eV": 0.19, "final-state_part_in_r²SCAN_eV": -0.65}], "in_r²SCAN": {"bader_charge_without_and_with_the_hole_e": [-0.68, 0.09], "species'_gain_of_bader_electrons_with_the_hole": 0.11, "range_of_the_like_atoms'_initial-state_shifts_from_this_one_eV": [0.0, 0.1], "correction_for_the_hole's_images_already_included_eV": 4.3}}, {"line": "Al 2p3/2", "atom": "Al4", "which_is": "surface Al bonded to 3 N, and to Cl of the species", "atoms_like_it_with_itself": 1, "bond_lengths_ang": {"N": [1.89, 1.89, 1.89], "species Cl": [2.12]}, "height_over_the_clean_face's_outermost_heavy_atom_ang": -1.5, "binding_energy_eV": {"r²SCAN": 80.36, "HSE06": 80.34, "PBEsol": 80.09}, "shifts": [{"from": "the substrate's own line", "eV": {"r²SCAN": 0.31, "HSE06": 0.31, "PBEsol": 0.29}, "initial-state_part_in_r²SCAN_eV": 0.11, "final-state_part_in_r²SCAN_eV": 0.2}], "in_r²SCAN": {"bader_charge_without_and_with_the_hole_e": [2.4, 2.67], "correction_for_the_hole's_images_already_included_eV": 3.53}}, {"line": "F 1s", "atom": "F5", "which_is": "surface F bonded to B of the species", "atoms_like_it_with_itself": 1, "bond_lengths_ang": {"species B": [1.33]}, "height_over_the_clean_face's_outermost_heavy_atom_ang": 1.1, "binding_energy_eV": {"r²SCAN": 693.38, "HSE06": 693.35, "PBEsol": 693.23}, "in_r²SCAN": {"bader_charge_without_and_with_the_hole_e": [-0.84, -0.04], "correction_for_the_hole's_images_already_included_eV": 4.06}}], "agreement_of_the_functionals": {"shifts_whose_sign_they_agree_on": 4, "shifts_whose_sign_they_disagree_on": 0, "their_mean_span": "0.07 eV, or 10% of the shifts' mean size"}, "clean_face's_top_atoms'_binding_energies_in_r²SCAN_eV": ["F bonded to Al, 0.0 Å deep: 691.27", "Al bonded to F and 3 N, 1.6 Å deep: 80.33", "Al bonded to 4 N, 2.5 Å deep: 80.26"], "structure": {"about": "In Å, with z along the outward normal. The atoms with lines are numbered, and the rest of the species and the slab's nearest atoms follow.", "cell_ang": [[10.556, 0.0, 0.0], [-4.685, 8.773, 0.0], [0.0, 0.0, 26.0]], "atoms": ["B1 0.00 0.00 0.00", "Cl2 -2.17 2.98 -1.42", "Cl3 1.12 -0.77 1.07", "Al4 -2.41 3.42 -3.48", "F5 0.43 0.95 -0.82", "Cl -1.72 -0.31 0.07", "N -3.50 2.17 -4.39", "N -0.76 3.63 -4.39", "N -3.30 5.09 -3.57", "H -1.09 0.97 -2.57", "H -3.46 5.39 -2.60", "F 0.26 -1.53 -1.96", "H 1.62 2.45 -2.57", "F 2.97 -0.09 -1.95", "Al -2.61 0.51 -4.39", "Al 0.12 1.97 -4.38", "N -0.94 0.67 -3.55", "Al -4.97 4.90 -4.40", "Al -2.22 6.37 -4.40", "Al 0.35 4.86 -3.49", "Al -5.14 1.93 -3.49", "Al -3.77 2.69 -6.18", "Al -1.04 4.15 -6.18", "F 0.70 4.37 -1.94", "F -4.92 1.36 -1.94", "N 1.79 2.14 -3.53", "Al -0.05 -0.99 -3.52", "H -3.85 -0.46 -2.57", "F -7.16 5.80 -1.95", "Al 2.69 0.48 -3.49"]}, "run_times": ["the ground state of a slab in VASP, in PBEsol and then r²SCAN and then HSE06, with its answer to a field (124 atoms): 657 s on 16 vCPUs (Intel Xeon).", "a core hole of a slab in VASP, in PBEsol and then r²SCAN and then HSE06, 5 runs (124 atoms): 349 to 576 s each on 16 vCPUs (AMD EPYC, Intel Xeon)."]}